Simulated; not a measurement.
{"formula": "Cd2TeSe", "space_group": "R3m", "property": "refractive index and optical absorption", "method": {"name": "r²SCAN+rVV10 by independent particles, moved to HSE06's gap, without excitons, local fields, phonons or spin–orbit coupling", "program": "dft", "known_error": "In our tests on 54 crystals with direct gaps over 1.2 eV, it missed the refractive index measured below the gap by 3% on average, while Abbe numbers were about a quarter too high, and absorption near the edge was often only half the measured."}, "notes": ["If p, d or f levels of Te form a band edge, spin–orbit coupling mixes them, which can shrink the spread between polarisations.", "The onsets share the error of HSE06's gap. In our tests on 150 semiconductors to which it gave 1 to 4 eV, HSE06 missed the measured gap by 0.3 eV on average, and was up to about 1 eV too narrow in ionic ones.", "The remaining notes are on the crystal's structure and ground state.", "Without spin–orbit coupling, a narrow gap in r²SCAN+rVV10 of a compound of Sb, Te, Hg or Tl can be too wide as well as too narrow.", "With spin–orbit coupling a gap in r²SCAN+rVV10 is usually too narrow, so it needn't be nearer the real one than the gap without."], "caution": "Some of these results are doubtful; see the notes after them.", "values": {"refractive_index_at_long_wavelengths": 2.62, "electronic_permittivity": 6.85, "refractive_index_at_589_nm": 2.78, "refractive_index_at_589_nm_by_polarisation": {"across c": 2.76, "along c": 2.81}, "birefringence_at_long_wavelengths": 0.011, "birefringence_at_589_nm": 0.046, "abbe_number": null, "onset_of_direct_absorption_at_1_per_μm_eV": 1.14, "onset_above_band_gap_eV": 0.08, "onset_of_direct_absorption_at_10_per_μm_eV": 2.99, "direct_absorption_at_589_nm_per_μm": 4.4, "efficiency_of_an_ideal_solar_cell_0.5_μm_thick_by_direct_absorption_percent": 28.6}, "structure": {"cell": {"a": 4.462, "c": 21.862}, "sites": [["Cd", "3a", 0, 0, 0], ["Cd", "3a", 0, 0, 0.4894], ["Te", "3a", 0, 0, 0.6184], ["Se", "3a", 0, 0, 0.1207]], "relaxed_in": "r²SCAN+rVV10", "starting_structure": "a calculated one from the Alexandria database"}, "ground_state": {"method": "r²SCAN+rVV10", "program": "dft", "energy_above_hull_meV_per_atom": 19, "magnetic_order": "none"}, "notes_on_the_results": {"notes": ["Every transition is moved up by 0.43 eV, which makes the least direct gap 1.06 eV, as in HSE06. That is also its band gap.", "The transition across r²SCAN+rVV10's least direct gap, at Γ, is allowed: its Kane energy 2|p|²/m is 3.28 eV, as a mean over polarisations (4.9 across c and 0.00 along c). That is summed over the 2 transitions within about 0.03 eV of the lowest.", "Some polarisation reaches 1 per μm at 1.09 eV, and at 1.38 eV all of them do, a spread of 0.29 eV. By axis, it is first reached at 1.09 eV across c and 1.38 eV along c.", "Up to 8 eV, the mean ε₂, smoothed, has peaks of 6.4 at 3.7 eV, 12 at 5.7 eV and 7.5 at 6.9 eV.", "Light of 589 nm lies above the direct gap, so the index there is the real part of a complex one, which we haven't tested and which can change fast with the wavelength. The mean index rises by 0.1248 from 656 to 486 nm, for an Abbe number of 14.2, which doesn't count, since the crystal absorbs at or near those wavelengths.", "Sunlight (AM1.5G) offers 45.3 mA/cm² above the band gap of 1.06 eV, of which a film 500 nm thick on a mirror, with no reflection at its front, absorbs 40.7. With only the radiative loss of a perfect absorber with that gap, a film's efficiency would be 28.6%.", "Spin–orbit coupling, which is left out, narrows the least direct gap by 0.29 eV, and may move the onsets by as much. The absorption at 589 nm could then be much stronger."]}, "run_times": {"this_property": ["HSE06 single point with band energies (4 atoms, 108 k-points, bands at 1 k-point): 22 s on 16 vCPUs (AMD EPYC).", "r²SCAN+rVV10 single point with independent-particle optics, 2 runs (4 atoms, 256 k-points): 16 s (1 k-point for the optics, 8 empty bands) and 4.4 min (23 empty bands) on 4 vCPUs (AMD EPYC).", "Together these used 24 vCPU-minutes."]}}